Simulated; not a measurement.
{"formula": "LaAgTa2O7", "space_group": "I-4m2", "property": "Raman spectrum", "method": {"name": "harmonic modes at Γ, from force constants, Born charges and Raman tensors by perturbation theory in r²SCAN, with Placzek's formula for a powder's areas at 532 nm and 300 K, off resonance", "program": "The DFT code, with our own scripts for the modes, their symmetries and their areas", "known_error": "In our tests on 40 insulators, half of 110 measured Raman lines were met within 1.4%, and nine in ten within 7%; the line of largest area was the one that is measured strongest in 8 of 10 crystals (whose spectra we took from memory), and no efficiency was set against a measured one."}, "notes": ["Strongest means of largest area. Widths aren't calculated, and a narrow line may stand taller.", "Only a few kinds of bond are examined in naming a mode's motion, so it may also stretch others.", "Polar modes are given at their transverse frequencies, with only the Raman area that is scattered within about 15 cm⁻¹ of those. Their longitudinal and oblique waves scatter at other frequencies, and are left out of the lines, the total and the shares.", "Stability away from Γ wasn't calculated.", "The values leave out spin–orbit coupling.", "The remaining notes are on the crystal's structure and ground state.", "r²SCAN puts Cu's and Ag's filled d levels too high, so such a compound's gap is typically 0.8 to 1.5 eV too narrow, and can close.", "With spin–orbit coupling a gap in r²SCAN is usually too narrow, so it needn't be nearer the real one than the gap without."], "caution": "Some of these results are doubtful; see the notes after them.", "structure": {"cell": {"a": 3.886, "c": 21.496}, "sites": [["Ag", "2a", 0, 0, 0], ["La", "2c", 0, 0.5, 0.25], ["Ta", "4f", 0, 0.5, 0.6446], ["O", "2d", 0, 0.5, 0.75], ["O", "4e", 0, 0, 0.1637], ["O", "4e", 0, 0, 0.3352], ["O", "4f", 0, 0.5, 0.5613]], "relaxed_in": "r²SCAN", "starting_structure": "a calculated one from the Materials Project"}, "values": {"lines_allowed_by_symmetry": 20, "strongest_line_cm-1": 906, "strongest_line_percent_of_area": 38, "strongest_line_efficiency_1e-9_per_cm_per_sr": 590, "total_efficiency_1e-9_per_cm_per_sr": 1600, "lines": [{"frequency_cm-1": 44, "symmetry": "E", "area_percent_of_strongest": null, "kinetic_energy_and_motion": "Ag 76%"}, {"frequency_cm-1": 72, "symmetry": "E", "area_percent_of_strongest": 7, "kinetic_energy_and_motion": "La 62%, Ta 22%"}, {"frequency_cm-1": 87, "symmetry": "E", "area_percent_of_strongest": 15, "kinetic_energy_and_motion": "Ta 82%"}, {"frequency_cm-1": 92, "symmetry": "B2", "area_percent_of_strongest": 1, "kinetic_energy_and_motion": "Ag 83%"}, {"frequency_cm-1": 120, "symmetry": "A1", "area_percent_of_strongest": 14, "kinetic_energy_and_motion": "Ta 85%, O 15%"}, {"frequency_cm-1": 170, "symmetry": "B2", "area_percent_of_strongest": "<1", "kinetic_energy_and_motion": "La 69%, Ta 27%"}, {"frequency_cm-1": 181, "symmetry": "E", "area_percent_of_strongest": 2, "kinetic_energy_and_motion": "O 94%"}, {"frequency_cm-1": 196, "symmetry": "E", "area_percent_of_strongest": "<1", "kinetic_energy_and_motion": "O 81%, Ta 19%"}, {"frequency_cm-1": 220, "symmetry": "E", "area_percent_of_strongest": 3, "kinetic_energy_and_motion": "O 94%"}, {"frequency_cm-1": 249, "symmetry": "E", "area_percent_of_strongest": 23, "kinetic_energy_and_motion": "O 95%"}, {"frequency_cm-1": 273, "symmetry": "E", "area_percent_of_strongest": 41, "kinetic_energy_and_motion": "O 97%"}, {"frequency_cm-1": 293, "symmetry": "A1", "area_percent_of_strongest": "<1", "kinetic_energy_and_motion": "O 100%"}, {"frequency_cm-1": 318, "symmetry": "B2", "area_percent_of_strongest": 18, "kinetic_energy_and_motion": "O 100%"}, {"frequency_cm-1": 395, "symmetry": "B2", "area_percent_of_strongest": "<1", "kinetic_energy_and_motion": "O 82%"}, {"frequency_cm-1": 464, "symmetry": "A1", "area_percent_of_strongest": "<1", "kinetic_energy_and_motion": "O 93%"}, {"frequency_cm-1": 514, "symmetry": "B2", "area_percent_of_strongest": "<1", "kinetic_energy_and_motion": "O 99%"}, {"frequency_cm-1": 632, "symmetry": "E", "area_percent_of_strongest": 34, "kinetic_energy_and_motion": "O 98%; stretches Ta–O"}, {"frequency_cm-1": 643, "symmetry": "E", "area_percent_of_strongest": "<1", "kinetic_energy_and_motion": "O 99%; stretches Ta–O"}, {"frequency_cm-1": 838, "symmetry": "B2", "area_percent_of_strongest": "<1", "kinetic_energy_and_motion": "O 94%; stretches Ta–O"}, {"frequency_cm-1": 906, "symmetry": "A1", "area_percent_of_strongest": 100, "kinetic_energy_and_motion": "O 92%; stretches Ta–O"}], "optical_modes_by_where_symmetry_allows_them": {"Raman": "4A1", "Raman and infrared": "6B2 + 10E"}, "mean_electronic_permittivity": 4.34}, "ground_state": {"method": "r²SCAN", "program": "dft", "energy_above_hull_meV_per_atom": 57, "magnetic_order": "none"}, "notes_on_the_results": {"notes": ["Its lines under 50 cm⁻¹ aren't counted among the strongest, in the shares or in the efficiencies. They lie close to the laser's own line, and their areas go nearly as the inverse square of an unsure frequency. As calculated, and in percent of the strongest line above 50 cm⁻¹, the area is 13 at 44 cm⁻¹.", "In the vibration at 906 cm⁻¹, with the largest move of an atom taken as 0.1 Å, the first-order changes of length include 0.00 to +0.11 Å for Ta–O (1.79 to 1.99 Å long, and changing most at 1.79) and −0.06 Å for Ag–O (2.35 Å long).", "For the three strongest lines above 50 cm⁻¹, the sites with at least 15% of the kinetic energy are: O4 (92%) in the A1 line at 906 cm⁻¹; O4 (63%) and O1 (30%) in the E line at 273 cm⁻¹; O3 (61%) and O2 (37%) in the E line at 632 cm⁻¹. An element's sites are numbered in the structure's order.", "With a least direct gap of only 1.88 eV in r²SCAN, the Raman strengths are rough, and in our test a gap of 1.2 eV gave ZnO the wrong strongest line. They grow fast as a gap narrows, so any error in the gap shows in them, and a laser of 2.33 eV that is near the real gap, or above it, gives other strengths, by resonance."]}, "run_times": {"this_property": ["r²SCAN DFPT Γ-point phonons, permittivity and Born charges with their ground state (11 atoms, 100 k-points, further k-points of its own for the field's response): 62 s on 16 vCPUs (Intel Xeon).", "r²SCAN DFPT Raman tensors and χ⁽²⁾ with their ground state (11 atoms, 72 k-points, 243-point k-mesh for the density and further k-points of its own for the field's response): 1.7 min on 16 vCPUs (Intel Xeon).", "Together these used 44 vCPU-minutes."]}}